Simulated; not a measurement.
{"formula": "NaErGeO4", "space_group": "Pnma", "property": "refractive index and optical absorption", "method": {"name": "r²SCAN by independent particles, moved to HSE06's gap, without excitons, local fields, phonons or spin–orbit coupling", "program": "our DFT code"}, "notes": ["The 4f electrons of Er are held in the core, so every transition from or to them is missing, and the real crystal can absorb light below these onsets.", "The remaining notes are on the crystal's structure and ground state.", "Er is calculated as trivalent, with its 4f electrons held in the core, so their moment and levels are left out. Its PAW file is pslibrary's, regenerated with an added f projector that was set by agreement with VASP.", "The gap in r²SCAN is usually too narrow, but the 4f levels that are left out, above all Pr's and Tb's, can really lie inside a wide gap, and make the real one narrower still."], "structure": {"cell": {"a": 11.321, "b": 6.376, "c": 5.243}, "sites": [["Na", "4a", 0, 0, 0], ["Er", "4c", 0.2231, 0.25, 0.4955], ["Ge", "4c", 0.4026, 0.25, 0.0544], ["O", "4c", 0.0463, 0.25, 0.3261], ["O", "4c", 0.3893, 0.25, 0.7263], ["O", "8d", 0.1744, 0.5409, 0.709]], "relaxed_in": "r²SCAN", "starting_structure": "a calculated one from the Materials Project"}, "values": {"refractive_index_at_long_wavelengths": 1.72, "electronic_permittivity": 2.96, "refractive_index_at_589_nm": 1.74, "refractive_index_at_589_nm_by_polarisation": {"along a": 1.75, "along b": 1.73, "along c": 1.74}, "birefringence_at_long_wavelengths": 0.027, "birefringence_at_589_nm": 0.028, "abbe_number": 51, "onset_of_direct_absorption_at_1_per_μm_eV": 5.73, "onset_above_band_gap_eV": 0.21, "onset_of_direct_absorption_at_10_per_μm_eV": 6.53, "direct_absorption_at_589_nm_per_μm": 0, "efficiency_of_an_ideal_solar_cell_0.5_μm_thick_by_direct_absorption_percent": 0.0}, "ground_state": {"method": "r²SCAN", "program": "our DFT code", "energy_above_hull_meV_per_atom": 0, "magnetic_order_without_4f_moments": "none"}, "notes_on_the_results": {"notes": ["Every transition is moved up by 1.12 eV, which makes the least direct gap 5.65 eV, as in HSE06. The band gap in HSE06 is 5.53 eV, and without phonons nothing is absorbed between the two.", "The transition across r²SCAN's least direct gap, at Γ, is allowed: its Kane energy 2|p|²/m is 1.76 eV, as a mean over polarisations (0.00 along a, 5.3 along b and 0.00 along c). That is summed over the 3 transitions within about 0.03 eV of the lowest.", "Some polarisation reaches 1 per μm at 5.67 eV, and at 5.97 eV all of them do, a spread of 0.30 eV. By axis, it is first reached at 5.94 eV along a, 5.67 eV along b and 5.97 eV along c.", "Up to 13 eV, the mean ε₂, smoothed, has a peak of 4.5 at 9.3 eV.", "The onsets share the error of HSE06's gap. In our tests on crystals other than halides to which it gave 4 to 6 eV, HSE06 missed 14 measured band gaps by 0.4 eV on average, nearly always too narrow, and 28 edges of absorption by as much, either way."], "on_the_method": {"known_error": "We have no test with 4f electrons held in the core, and in our tests on 54 other crystals with direct gaps over 1.2 eV, it missed the refractive index measured below the gap by 3% on average."}}, "run_times": {"this_property": ["Our DFT code, HSE06 single point with band energies (28 atoms, 18 k-points, bands at 6 k-points): 2.3 min on 16 vCPUs (AMD EPYC).", "Our DFT code, r²SCAN single point with independent-particle optics, 2 runs (28 atoms, 48 k-points): 43 s (1 k-point for the optics, 72 empty bands) and 13 min (102 empty bands) on 4 vCPUs (AMD EPYC).", "Together these used 92 vCPU-minutes."]}}